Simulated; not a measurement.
{"formula": "Ag6In2Sn", "space_group": "P-1", "property": "Bader charges", "method": {"name": "r²SCAN, with Bader's analysis of the density", "program": "our DFT code", "known_error": "In our tests on over 100 crystals, our DFT code's and VASP's mean charges of an element differed by 0.01 e in the median, and by about 0.3 e at most, in perchlorates, where our DFT code's match a calculation with all the electrons."}, "notes": ["A Bader charge is not an oxidation state: in a salt it's usually smaller, and in an alloy it also counts how the atoms share the space.", "Our own script averages the atoms' charges, and gives any maximum of the density on a bond between two like atoms of a non-metal or metalloid to those atoms.", "Electrons between the atoms, as in an electride, count as an atom's unless the density has a maximum there.", "The values leave out spin–orbit coupling.", "The remaining notes are on the crystal's structure and ground state.", "r²SCAN puts grey tin, the reference for Sn, about 0.1 eV per atom too far below white tin, the metal (against the real difference in Mehl et al., arXiv:2010.07168). So a metal's formation energy can be about 0.1 eV too high for each Sn atom, as our fit to measured intermetallics also finds, with a wide scatter. That changes its energy above the hull only where elemental Sn is a competing phase."], "structure": {"cell": {"a": 5.208, "b": 7.822, "c": 9.235, "alpha": 72.54, "beta": 74.52, "gamma": 89.08}, "sites": [["Ag", "2i", 0.0053, 0.0848, 0.332], ["Ag", "2i", 0.1063, 0.8578, 0.1132], ["Ag", "2i", 0.2224, 0.4778, 0.2243], ["Ag", "2i", 0.3271, 0.2433, 0.0029], ["Ag", "2i", 0.3391, 0.419, 0.6631], ["Ag", "2i", 0.4379, 0.1883, 0.4475], ["In", "2i", 0.1019, 0.6983, 0.4495], ["In", "2i", 0.4387, 0.0358, 0.7804], ["Sn", "2i", 0.2348, 0.6375, 0.883]], "relaxed_in": "r²SCAN", "starting_structure": "a calculated one from the Alexandria database"}, "values": {"mean_charges_e": {"Ag": -0.14, "In": 0.34, "Sn": 0.18}, "mean_basin_volumes_Å3": {"Ag": 18.8, "In": 19.2, "Sn": 21.4}}, "ground_state": {"method": "r²SCAN", "program": "our DFT code", "energy_above_hull_meV_per_atom": 42, "magnetic_order": "none"}, "run_times": {"this_property": ["Our DFT code, r²SCAN single point with Bader charges (18 atoms, 300 k-points): 60 s on 16 vCPUs (Intel Xeon)."]}}